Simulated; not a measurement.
{"formula": "BiMg2MnO6", "space_group": "Cmcm", "property": "altermagnetism and spin splitting", "method": {"name": "r²SCAN+U (U = 1.7 eV on Mn)", "program": "dft", "known_error": "Its classing of a given order agreed with a second analysis for all 137 antiferromagnets in our tests, so it is as sure as the calculated order and structure."}, "notes": ["These values belong to the calculated collinear order, which may well not be the real one, and another order would have others.", "In the calculated order, spins are opposed in half of the Mn–Mn pairs at 4.97 Å and in all at 5.41 Å. The real crystal's pattern can be another.", "The values leave out spin–orbit coupling.", "The remaining notes are on the crystal's structure and ground state.", "In our tests on oxides, the gap in r²SCAN with a U missed measured ones by 0.5 eV on average, and was about as often too wide as too narrow.", "r²SCAN+U can choose the wrong magnetic order, or give one to a crystal that really has none."], "caution": "The crystal's structure or ground state is in some doubt; see the notes after the results.", "structure": {"cell": {"a": 7.913, "b": 12.197, "c": 5.409}, "sites": [["Bi", "4c", 0, 0.0941, 0.25], ["Mg", "8g", 0.1942, 0.4104, 0.25], ["Mn", "4c", 0, 0.6965, 0.25], ["O", "8e", 0.1687, 0, 0], ["O", "8f", 0, 0.3839, 0.0082], ["O", "8g", 0.1738, 0.7729, 0.25]], "relaxed_in": "r²SCAN+U (U = 1.7 eV on Mn)", "starting_structure": "a calculated one from the Open Quantum Materials Database"}, "values": {"is_altermagnet": false, "largest_spin_moment_within_a_sphere_μB": 1.49}, "ground_state": {"method": "r²SCAN+U", "program": "dft", "energy_above_hull_meV_per_atom": 135, "magnetic_order": "antiferromagnetic", "kind_of_order_is_decided_in_this_method": false}, "notes_on_the_results": {"notes": ["It isn't an altermagnet, since a translation takes one spin's atoms to the other's, which makes the two spins' bands the same at every k-point. None of the orders that were searched is one.", "The remaining notes are on the crystal's structure and ground state.", "The magnetic order is undecided, since the lowest states are too close to rank with confidence.", "The gap depends on the order: in r²SCAN+U and on the same k-points, another state, with a net moment of 2.0 μB per formula unit, has a gap that is 0.44 eV narrower."]}}